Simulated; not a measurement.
{"formula": "Ca3(PO4)2", "space_group": "R-3m", "property": "point defect", "of": {"defect": "O vacancy", "site": ["O", "18h", 0.1602, 0.8398, 0.567]}, "method": {"name": "HSE06 supercell at one k-point, with the atoms held where r²SCAN left them after a search in PBEsol, and corrected for its size", "program": "VASP 6.6.1, with our DFT code for the band gap and the permittivities, and pydefect 0.10.1 for the correction", "known_error": "Seven anion vacancies' levels were 0.5 eV from measured ones on average."}, "notes": ["Only the nearest neighbours are listed, so longer bonds may be left out.", "The remaining notes are on the crystal's structure and ground state.", "The measured crystal that matches it was made under high pressure, and may be only metastable at normal pressure.", "A real form can lie above another if it is made at high pressure or temperature. DFT can also misrank two forms, as r²SCAN puts rutile above anatase, and hcp Co above bcc.", "The gap in r²SCAN is typically 20 to 30% too narrow, by our tests."], "caution": "Some of these results are doubtful; see the notes after them.", "structure": {"cell": {"a": 5.245, "c": 18.638}, "sites": [["Ca", "3a", 0, 0, 0], ["Ca", "6c", 0, 0, 0.2032], ["P", "6c", 0, 0, 0.4051], ["O", "6c", 0, 0, 0.3233], ["O", "18h", 0.1602, 0.8398, 0.567]], "relaxed_in": "r²SCAN", "starting_structure": "a measured one from the Crystallography Open Database"}, "values": {"host_band_gap_eV": 7.48, "stable_charges": [2, 0], "further_charges_may_be_stable": true, "transition_levels": [{"charges": "+2/0", "above_valence_band_eV": 3.53, "below_conduction_band_eV": 3.95}]}, "ground_state": {"method": "r²SCAN", "program": "our DFT code", "energy_above_hull_meV_per_atom": 15, "magnetic_order": "none"}, "notes_on_the_results": {"notes": ["Charges from +2 to −4 were calculated, in a supercell of 78 atoms whose images lie 10.1 Å apart. There, at one mean-value k-point, away from Γ, VASP relaxed 16 defect structures with PBEsol, and then, with r²SCAN, the best at each charge that the defect held. A relaxation stops, often at its first step in the second functional, once it is predicted to gain under 4 meV more in the first or 8 meV in the second, and that gain is counted. One that runs out of steps may have up to 50 meV left. The size correction (after Kumagai and Oba) uses a static permittivity of 9 to 35 by axis. Of two sites it is on the one that is lowest at a charge of +2, by 1.42 eV in PBEsol. Its other charges were started only there, and on another site its levels may differ.", "VASP then ran HSE06 on seven of the defect's structures and on the perfect cell, with the atoms held. Those are the states that were stable in r²SCAN or might become so, and the hybrid hasn't tested any other charge. The valence-band top is the perfect cell's highest level, moved by r²SCAN's step from its k-point to the true top, and the gap of 7.5 eV is HSE06's by our DFT code.", "The study in r²SCAN has these doubts. A charge more negative than −2 would be unusual for this defect, and isn't counted. Whether a charge more negative than 0 is stable isn't known, since that turns on an energy that this method can't give. The hybrid ran only on its structures, so a level beside a charge of −4 isn't settled here either.", "As the Fermi level rises through the gap, the defect's charge seems to go from +2 to 0, then −4. (+2/0) lies 3.53 eV above the valence-band top and 3.95 eV below the conduction-band bottom. It takes more than one electron at once (negative U), and there the charge +1 lies 0.67 eV higher. (0/−4) isn't settled, and came out 6.27 eV above the valence-band top and 1.21 eV below the conduction-band bottom. It takes more than one electron at once (negative U), and there the charge −1 lies 0.64 eV higher, −2 lies 0.37 eV higher and −3 lies 0.69 eV higher.", "Counting from the valence-band top, the study from r²SCAN's energies, in the same gap, has (+2/0) at 3.41 eV; (0/−4) at 6.24 eV. Not all of that study's levels are settled.", "At a charge of +2, its nearest P (at first 1.55 Å away) moves about 0.75 Å outwards. At a charge of 0, its nearest P (at first 1.55 Å away) moves about 0.1 Å inwards. At a charge of −4, one O atom nearby moves 1.4 Å away from the site, and then has 1 P at 1.80 Å and 4 Ca at 2.28 to 2.60 Å.", "At a charge of −4 the defect has more electrons than its kind usually holds. The extra electrons may be trapped on the host's atoms beside it, and no run shows whether they would be lower if trapped far away.", "HSE06 often makes so wide a gap too narrow, by a few tenths of an eV or, in the widest, by over 2 eV, so levels may lie further from one edge or both than is given, and one just inside the true gap may be missed.", "The remaining notes are on the crystal's structure and ground state.", "The crystal lies 15 meV per atom above another structure of this formula, one from the Materials Project in space group R3."]}, "run_times": {"this_property": ["Our DFT code, r²SCAN single point (13 atoms, 108 k-points): 6 s on 4 vCPUs (Intel Xeon).", "Our DFT code, HSE06 single point with band energies (13 atoms, 36 k-points, bands at 1 k-point): 14 s on 16 vCPUs (AMD EPYC).", "Our DFT code, r²SCAN single point with band energies (13 atoms, 196 k-points, bands at 4 k-points): 7 s on 4 vCPUs (Intel Xeon).", "Our DFT code, r²SCAN DFPT Γ-point phonons, permittivity and Born charges with their ground state (13 atoms, 108 k-points, further k-points of its own for the field's response): 18 s on 16 vCPUs (AMD EPYC).", "pydefect, finite-size charge corrections, 26 runs: 2 to 4 s each on 4 vCPUs, summing to 65 s.", "Its runs, timed or not, include those on the perfect crystal, and the semilocal search for the defect's structures."]}}